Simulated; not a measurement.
{"formula": "Ti4V2In3C3", "space_group": "C2/c", "property": "electric field gradients and quadrupole couplings", "method": {"name": "r²SCAN", "program": "dft", "known_error": "In our tests on 74 crystals, 83 quadrupole couplings of various elements lay typically 10% from the measured ones, and within 25% four times in five, though small ones can be far off."}, "notes": ["The gradients are for atoms at rest. Vzz is the tensor's principal value of largest size. A coupling is the size of eQVzz/h, for the isotope's tabulated quadrupole moment Q (Stone, IAEA, INDC(NDS)-0833, 2021). A site's number counts its element's sites in the structure's order.", "Spin–orbit coupling is left out, which can move the gradients at and beside In. In our tests it moved some heavy elements' by next to nothing, and Bi's in Bi₂Se₃ by over half."], "caution": "Some of these results are doubtful; see the notes after them.", "structure": {"cell": {"a": 9.276, "b": 5.359, "c": 14.216, "beta": 102.58}, "sites": [["Ti", "8f", 0.1105, 0.0797, 0.0809], ["Ti", "8f", 0.2212, 0.0851, 0.419], ["V", "8f", 0.0608, 0.4151, 0.9272], ["In", "4e", 0, 0.9056, 0.25], ["In", "8f", 0.1612, 0.4218, 0.2492], ["C", "4c", 0.25, 0.25, 0], ["C", "8f", 0.0817, 0.2548, 0.5]], "relaxed_in": "r²SCAN", "starting_structure": "a calculated one from the Open Quantum Materials Database"}, "values": {"sites": {"Ti1": {"Vzz_1e21_V_per_m2": 2.49, "asymmetry": 0.18, "isotope": "49Ti", "quadrupole_coupling_size_MHz": 14.9, "highest_NQR_line_MHz": 3.17}, "Ti2": {"Vzz_1e21_V_per_m2": 2.46, "asymmetry": 0.18, "isotope": "49Ti", "quadrupole_coupling_size_MHz": 14.7, "highest_NQR_line_MHz": 3.14}, "V": {"Vzz_1e21_V_per_m2": 3.71, "asymmetry": 0.19, "isotope": "51V", "quadrupole_coupling_size_MHz": 4.66, "highest_NQR_line_MHz": 0.995}, "In1": {"Vzz_1e21_V_per_m2": -21.7, "asymmetry": 0.12, "Vzz_axis": "at 38° to its shortest bond (to Ti)", "isotope": "115In", "quadrupole_coupling_size_MHz": 406, "highest_NQR_line_MHz": 67.5}, "In2": {"Vzz_1e21_V_per_m2": -21.6, "asymmetry": 0.12, "Vzz_axis": "at 37° to its shortest bond (to Ti)", "isotope": "115In", "quadrupole_coupling_size_MHz": 404, "highest_NQR_line_MHz": 67.2}, "C1": {"Vzz_1e21_V_per_m2": 0.25, "asymmetry": 0.7}, "C2": {"Vzz_1e21_V_per_m2": 0.17, "asymmetry": 0.41}}}, "ground_state": {"method": "r²SCAN", "program": "dft", "energy_above_hull_meV_per_atom": 0, "magnetic_order": "none"}, "notes_on_the_results": {"notes": ["By Löwdin's projections, In1's p orbital along the axis of Vzz holds 1.06 electrons, and the two across it 0.67 each on average; In2's p orbital along the axis of Vzz holds 1.06 electrons, and the two across it 0.67 each on average. These counts move charge from anions to cations, so they compare only between sites with like neighbours, and to about 0.03 electron. In our tests such counts followed large changes of a gradient, but not always those of about 10%.", "At Ti1, Ti2, V, C1 and C2, a coarser mesh of k-points may change the gradient by up to a quarter, or by 0.04 × 10²¹ V/m² where it is small."]}, "run_times": {"this_property": ["r²SCAN single point with electric field gradients, 2 runs (24 atoms): 23 s (243 k-points) and 27 s (576 k-points) on 16 vCPUs.", "r²SCAN single point (24 atoms, 243 k-points): 19 s on 16 vCPUs (AMD EPYC).", "Together these used 18 vCPU-minutes."]}}